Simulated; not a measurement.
{"formula": "SrPbSe2", "space_group": "P4/mmm", "property": "band gap", "method": {"name": "HSE06, without phonons or spin–orbit coupling, but for the values that name the coupling", "program": "dft", "known_error": "In our tests on 56 compounds of Tl, Pb or Bi, HSE06 without spin–orbit coupling missed the measured gap by 0.5 eV on average, and was usually too wide."}, "notes": ["The change that spin–orbit coupling makes to the gap is from HSE06 made self-consistent with it.", "The gap with the coupling is the one to compare with measurement.", "In our tests on 16 gaps under 4 eV, HSE06 with the coupling was 0.2 eV narrower than measured on average, and it can be 1 eV narrower in an ionic crystal.", "The remaining notes are on the crystal's structure and ground state.", "The ground state's two gaps alone don't show whether spin–orbit coupling has inverted the bands."], "values": {"band_gap_eV": 1.27, "gap_type": "direct", "valence_top_at": "R", "conduction_bottom_at": "R", "least_direct_gap_eV": 1.27, "band_gap_with_spin_orbit_eV": 0.49, "least_direct_gap_with_spin_orbit_eV": 0.49}, "structure": {"cell": {"a": 4.379, "c": 6.189}, "sites": [["Sr", "1a", 0, 0, 0], ["Pb", "1d", 0.5, 0.5, 0.5], ["Se", "1b", 0, 0, 0.5], ["Se", "1c", 0.5, 0.5, 0]], "relaxed_in": "r²SCAN+rVV10", "starting_structure": "a calculated one from the Alexandria database"}, "ground_state": {"method": "r²SCAN+rVV10", "program": "dft", "energy_above_hull_meV_per_atom": 0, "band_gap_eV": 1.1, "band_gap_with_spin_orbit_eV": 0.35, "magnetic_order": "none"}, "run_times": {"this_property": ["HSE06 single point with band energies (4 atoms, 108 k-points, bands at 5 k-points): 11 s on 16 vCPUs (AMD EPYC).", "HSE06+SOC single point (4 atoms, 108 k-points): 84 s on 16 vCPUs (Intel Xeon).", "Together these used 25 vCPU-minutes."]}}